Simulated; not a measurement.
{"formula": "CdCr2SeS3", "space_group": "Imm2", "property": "magnetic ground state among collinear orders", "method": {"name": "r²SCAN", "program": "dft", "known_error": "On insulators without a U in our tests, it told rightly whether a magnet has a net moment or is an antiferromagnet in 124 of 135, missed measured ordered moments by 0.4 μB on average, and gave an order to 9 of 22 that really have none. Its competing phases and elements may have used any of our builds. Put on one zero, their energies agreed within 0.13 meV per atom in nine of ten, but about one magnetic run in fifty ended in another state."}, "notes": ["The moments are spins alone, and a site's is that within a sphere whose radius is about 0.4 of its atom's shortest bond.", "A label such as Cr1 counts that element's sites, in the structure's order."], "caution": "Some of these results are doubtful; see the notes after them.", "structure": {"cell": {"a": 7.343, "b": 7.386, "c": 10.411}, "sites": [["Cd", "2a", 0, 0, 0], ["Cd", "2b", 0, 0.5, 0.275], ["Cr", "4c", 0.2484, 0, 0.3991], ["Cr", "4d", 0, 0.2436, 0.645], ["Se", "4c", 0.2731, 0, 0.1565], ["S", "4c", 0.2217, 0, 0.6327], ["S", "4d", 0, 0.2173, 0.413], ["S", "4d", 0, 0.286, 0.877]], "relaxed_in": "r²SCAN", "starting_structure": "a calculated one from the Materials Project"}, "values": {"magnetic_order": "ferromagnetic", "kind_of_order_is_decided_in_this_method": true, "net_moment_μB_per_formula_unit": 6.0, "magnetisation_T": 0.5, "site_moments_μB": {"Cr1": 2.83, "Cr2": 2.82, "Se": -0.1, "S1": -0.07, "S2": -0.08, "S3": -0.08}, "list_of_orders": [{"order": "parallel spins", "energy_meV_per_magnetic_atom": 0}, {"order": "spins opposed in all of the Cr2–Cr2 pairs at 3.60 Å, half of the Cr1–Cr2 pairs at 3.62 Å, none of the Cr1–Cr1 pairs at 3.65 Å, none at 3.69 Å and none of the Cr1–Cr2 pairs at 3.74 Å", "energy_meV_per_magnetic_atom": 9.4}, {"order": "spins opposed in none of the Cr2–Cr2 pairs at 3.60 Å, half of the Cr1–Cr2 pairs at 3.62 Å, all of the Cr1–Cr1 pairs at 3.65 Å, none at 3.69 Å and none of the Cr1–Cr2 pairs at 3.74 Å", "energy_meV_per_magnetic_atom": 12.0}]}, "ground_state": {"method": "r²SCAN", "program": "dft", "energy_above_hull_meV_per_atom": 8}, "notes_on_the_results": {"notes": ["By their coarse meshes of k-points, the list's energies can be several meV off.", "This is the lowest state found from 13 collinear starts. The list's distances and energies, per Cr, are from rougher runs with fewer k-points, on the structure relaxed from parallel spins. With the two compared states relaxed and with the full k-points, the best other state lies 8.2 meV per Cr higher. The list leaves out further states, from +13.5 up.", "Without a U, the gap in r²SCAN of a compound with moments on an open d shell can be several times too narrow."]}}